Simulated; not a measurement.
{"formula": "Ra2LaPaO6", "space_group": "Fm-3m", "property": "electric field gradients and quadrupole couplings", "method": {"name": "r²SCAN", "program": "dft", "known_error": "In our tests on 74 crystals, 83 quadrupole couplings of various elements lay typically 10% from the measured ones, and within 25% four times in five, though small ones can be far off."}, "notes": ["The gradients are for atoms at rest. Vzz is the tensor's principal value of largest size. A coupling is the size of eQVzz/h, for the isotope's tabulated quadrupole moment Q (Stone, IAEA, INDC(NDS)-0833, 2021).", "Spin–orbit coupling is left out, which can move the gradients at and beside Pa. In our tests it moved some heavy elements' by next to nothing, and Bi's in Bi₂Se₃ by over half.", "The remaining notes are on the crystal's structure and ground state.", "Nearly all the compounds of Ra from which the hull is built are copies of like elements' compounds, so a missing competing phase is likelier than usual.", "Few compounds of Pa have been made, so a missing competing phase is likelier than usual.", "Where empty 5f levels set the gap, that in r²SCAN can be far narrower than a hybrid functional's, and we haven't tested it against measurement.", "With spin–orbit coupling a gap in r²SCAN is usually too narrow, so it needn't be nearer the real one than the gap without."], "values": {"sites": {"Ra": {"Vzz_1e21_V_per_m2": 0.0}, "La": {"Vzz_1e21_V_per_m2": 0.0}, "Pa": {"Vzz_1e21_V_per_m2": 0.0}, "O": {"Vzz_1e21_V_per_m2": -3.16, "asymmetry": 0.0, "Vzz_axis": "along ⟨100⟩ (along its bonds to La and Pa)", "isotope": "17O", "quadrupole_coupling_size_MHz": 1.96, "highest_NQR_line_MHz": 0.587}}}, "structure": {"cell": {"a": 9.101}, "sites": [["Ra", "8c", 0.25, 0.25, 0.25], ["La", "4a", 0, 0, 0], ["Pa", "4b", 0.5, 0.5, 0.5], ["O", "24e", 0.261, 0, 0]], "relaxed_in": "r²SCAN", "starting_structure": "a guess, made by putting other elements into another crystal's structure, with its cell estimated from like compounds, by learned potentials and a fit to DFT's volumes"}, "ground_state": {"method": "r²SCAN", "program": "dft", "energy_above_hull_meV_per_atom": 0, "magnetic_order": "none"}, "notes_on_the_results": {"notes": ["Among the atoms of O, Vzz lies along 3 different directions.", "By Löwdin's projections, O's p orbital along the axis of Vzz holds 1.61 electrons, and the two across it 1.63 each on average. These counts move charge from anions to cations, so they compare only between sites with like neighbours, and to about 0.03 electron. In our tests an imbalance of under 0.2 electron followed the gradient poorly."]}, "run_times": {"this_property": ["r²SCAN single point with electric field gradients (10 atoms, 6×6×6 k-mesh): 12 s on 4 vCPUs (Intel Xeon).", "r²SCAN single point (10 atoms, 6×6×6 k-mesh): 17 s on 4 vCPUs (Intel Xeon).", "Together these used 1.9 vCPU-minutes."]}}